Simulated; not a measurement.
{"formula": "Mn(OH)Cl", "space_group": "Pnma", "property": "relaxed structure and formation energy", "method": {"name": "r²SCAN+U+rVV10 (U = 1.7 eV on Mn)", "program": "dft", "known_error": "On oxides and halides with a U in our tests, it missed measured formation enthalpies by 0.03 eV per atom and volumes by 2% on average. Its competing phases and elements may have used any of our builds. Put on one zero, their energies agreed within 0.13 meV per atom in nine of ten, but about one magnetic run in fifty ended in another state."}, "notes": ["A learned potential took the relaxation's first steps, and DFT finished it. No distortion of lower symmetry was looked for, except any that an order of spins or orbitals brings, so the crystal may be unstable against one.", "The hull is built from a list of measured and predicted phases of these elements, in the same method. Most of those were relaxed by a learned potential and then loosely by DFT, which in a few left the potential's cell as it was.", "The energies of the metals with a U, and of O₂, F₂ and Cl₂, each have a shift that is fitted to measured formation enthalpies.", "The formation energy leaves out zero-point energy, which matters with so much hydrogen.", "The formation energy is relative to Mn's fitted energy, O₂'s fitted energy, H₂ molecules and Cl₂'s fitted energy.", "Its gap is called direct or indirect in the zone of the magnetic cell, which is twice as large as the crystal's primitive cell and folds its bands.", "In our tests on oxides of divalent Mn or Ni, the gap in r²SCAN with a U was mostly too narrow, by up to 1.8 eV.", "r²SCAN+U+rVV10 can choose the wrong magnetic order, or give one to a crystal that really has none."], "values": {"formation_energy_eV_per_atom": -1.584, "energy_above_hull_meV_per_atom": 0, "band_gap_eV": 3.8, "gap_is_direct": false, "least_direct_gap_eV": 3.82, "density_g_per_cm3": 3.17, "volume_Å3_per_atom": 14.05, "magnetic_order": "antiferromagnetic", "kind_of_order_is_decided_in_this_method": true, "net_moment_μB_per_formula_unit": 0.0, "dimensions_of_bonding": 2, "is_polar": false, "nearest_neighbours_Å": {"O–H": 0.97, "Mn–O": 2.13, "Mn–Cl": 2.54}, "neighbours": {"Mn": "3 O (2 at 2.13 and 1 at 2.17 Å) and 3 Cl (1 at 2.54 and 2 at 2.65 Å) [MnO₃Cl₃ octahedron, angles 82 to 111°]", "O": "1 H at 0.97 Å and 3 Mn (2 at 2.13 and 1 at 2.17 Å)", "H": "1 O at 0.97 Å, facing 2 Cl at 2.59 Å (O–H···Cl 137°)", "Cl": "3 Mn (1 at 2.54 and 2 at 2.65 Å)"}, "shortest_distances_of_other_pairs_Å": {"Mn–Mn": 3.23}, "lowest_mixture_of_other_formulas": [{"formula": "Mn2(OH)3Cl", "space_group": "Pnma", "share_of_atoms": 0.75, "formation_energy_eV_per_atom": -1.532, "structure_is_by_analogy": true}, {"formula": "MnCl2", "space_group": "R-3m", "share_of_atoms": 0.25, "formation_energy_eV_per_atom": -1.635, "structure_is_from": "the Materials Project"}], "energy_above_that_mixture_meV_per_atom": -26}, "structure": {"cell": {"a": 6.005, "b": 3.514, "c": 10.655}, "sites": [["Mn", "4c", 0.2246, 0.25, 0.0139], ["O", "4c", 0.4173, 0.25, 0.5929], ["H", "4c", 0.4296, 0.25, 0.6834], ["Cl", "4c", 0.0863, 0.25, 0.3616]], "relaxed_in": "r²SCAN+U+rVV10 (U = 1.7 eV on Mn)", "before_relaxation": {"source": "a calculated one from the Open Quantum Materials Database", "space_group": "Pnma", "cell": {"a": 6.034, "b": 3.514, "c": 10.834}, "sites": [["Mn", "4c", 0.2269, 0.25, 0.0103], ["O", "4c", 0.416, 0.25, 0.5915], ["H", "4c", 0.4266, 0.25, 0.6816], ["Cl", "4c", 0.0844, 0.25, 0.3626]]}}, "notes_on_the_results": {"notes": ["Through its 3 O and 3 Cl, Mn shares edges with 6 Mn.", "The strongest bonds, judged by their lengths, form layers, and the shortest contact between those is H–Cl at 2.59 Å. Between atoms other than H it is O–Cl at 3.36 Å.", "Another structure of this formula, one built by analogy with a form of CuOHCl, in space group P2_1/c, is level with the crystal, and its volume is about 5% larger.", "Occupations of the d shells' natural orbitals, out of 1 for each spin, with U = 1.7 eV on Mn: Mn, majority 1.00 × 3, 0.99 × 2 and minority 0.09 × 2, 0.03, 0.02 × 2."]}, "run_times": {"relaxation_and_ground_state": ["r²SCAN+U+rVV10 single point, 9 runs (16 atoms, spin-polarised): from 7 s (36 k-points, light settings) to 15 s (24 k-points, light settings) on 4 vCPUs (AMD EPYC), summing to 1.7 min.", "r²SCAN+U+rVV10 single point, 7 runs (32 atoms, spin-polarised, light settings): from 6 s (12 k-points) to 10 s (20 k-points) on 16 vCPUs (AMD EPYC), summing to 55 s.", "r²SCAN+U+rVV10 relaxation, 5 runs (spin-polarised): from 11 s (16 atoms, 48 k-points, 7 steps) to 44 s (32 atoms, 100 k-points, 6 steps) on 16 vCPUs (AMD EPYC), summing to 1.9 min.", "r²SCAN+U+rVV10 single point with band energies, 3 runs (32 atoms, 100 k-points, spin-polarised): from 23 s (bands at 17 k-points) to 35 s (bands at 64 k-points) on 16 vCPUs (AMD EPYC), summing to 87 s.", "Together these used 75 vCPU-minutes."]}}